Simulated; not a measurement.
{"material": "amorphous Si₅₅Y₄₅ oxynitride with 19% N", "family": "silicate, aluminate and oxynitride glasses", "design": {"Al": 0, "Mg": 0, "Sr": 0, "La": 0, "Y": 45, "Sc": 0, "Ta": 0, "Ti": 0, "nitrogen": 19}, "nominal_atomic_percent": {"Si": 20.98, "Y": 17.17, "O": 50.1, "N": 11.75}, "method": "A learned potential (a NEP fitted to r²SCAN) cooled 16 melts of about 401 atoms from 3897 K at 7 K/ps in LAMMPS. Anions were kept from pairing in the melts, and any percentage of N in the name is of the anions. The densities and neighbours are the potential's, at 300 K, over the 16 that stayed amorphous. The mean coordination counts the anions around a cation, which lie within 2.1 Å of Si and 3 Å of Y, or 0.1 Å more for nitrogen. The neighbours are counted in the same way. The rest are means over small cells, which the potential quenched faster. r²SCAN in the DFT code relaxed the atoms without spin, in a cell whose volume the potential had set, and HSE06 was run on the result. A gap lies between a cell's highest filled and lowest empty levels at Γ, so tail and defect states count. The formation energy is from the elements' crystals and O₂ and N₂ molecules, with no correction. The quench is many orders of magnitude faster than any real melt's, and the glass has no hydrogen or pores, so a deposited film may be denser or lighter. This composition may crystallise, unmix or lose nitrogen when it is really melted.", "check_against_measurements": {"summary": "This method's density was compared with 56 measurements on bulk silicate, aluminate and oxynitride glasses, of which 23 were new after the potential's last refit. It was 4% low on average and 11% low at worst, in the only glass with Ta, and a change between two glasses was off by 3.7% (root mean square). Only one glass had Ti, and every one with nitrogen also had Mg, Sr, Sc, Y or La. The number density is the same quantity over the known mean mass, so it has the same errors. No deposited film was compared, and nor was any gap, formation energy or coordination number.", "properties": {"density": {"bar": "met", "least_change_taken_as_resolved": "8%"}, "number density": {"bar": "met", "least_change_taken_as_resolved": "8%"}}}, "density_g_per_cm3": {"mean": 3.883, "standard_error": 0.009}, "atoms_per_nm3": {"mean": 75.874, "standard_error": 0.177}, "mean_coordination": {"mean": 5.208, "standard_error": 0.015}, "formation_energy_ev_per_atom": {"mean": -2.941, "standard_error": 0.012}, "r2scan_gap_ev": {"mean": 3.935, "standard_error": 0.061}, "hse06_gap_ev": {"mean": 4.852, "standard_error": 0.07}, "each_glass_density_g_per_cm3": [3.907, 3.85, 3.935, 3.912, 3.879, 3.813, 3.846, 3.871, 3.844, 3.894, 3.84, 3.922, 3.898, 3.91, 3.899, 3.915], "neighbours": {"Si": {"O": {"number": 2.778, "distance_angstrom": 1.648}, "N": {"number": 1.229, "distance_angstrom": 1.716}}, "Y": {"O": {"number": 5.707, "distance_angstrom": 2.375}, "N": {"number": 0.968, "distance_angstrom": 2.523}}}, "small_cells": {"asked": 6, "relaxed": 6, "with_hse06": 6, "whose_relaxation_ended_early": 0, "with_crystalline_order": 0}, "run_times": ["a learned potential's quench at 7 K/ps in LAMMPS, 4 melts to a run, 4 runs (401 atoms): 3,188 to 3,821 s each on 4 vCPUs (AMD EPYC).", "a learned potential's quench of 6 small cells in LAMMPS (81 atoms): 214 s on 4 vCPUs (AMD EPYC).", "r²SCAN relaxation, 6 runs (79 to 81 atoms): 24 to 73 s each on 16 vCPUs (Intel Xeon).", "r²SCAN single point, 6 runs (79 to 81 atoms): 11 to 16 s each on 16 vCPUs (Intel Xeon).", "HSE06 single point, 6 runs (79 to 81 atoms): 21 to 47 s each on 16 vCPUs (Intel Xeon)."]}